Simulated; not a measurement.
{"formula": "Al4Sb3As", "space_group": "P-43m", "property": "a dopant's or impurity's charge states, levels and formation energy", "of": {"defect": "Li on Al's site"}, "series": ["Guests on Al's site in Al4Sb3As (P-43m)", "Li on Al's site in different crystals"], "results": {"r²SCAN+rVV10": {"method": {"name": "r²SCAN+rVV10 supercell at one k-point, searched from several starting structures in PBEsol, corrected for its size, and set against HSE06's band edges", "program": "VASP 6.6.1 for the supercells and the alignment of the band edges, and our DFT code for the host's permittivities, gap in HSE06 and competing phases, with our own scripts for the search, the relaxations and the size correction", "known_error": "As it's run here, against 16 measured levels of s and p elements on a site (12 in Si or Ge), this method was 0.09 eV off on average, or 7% of the gap (34% at worst), where guessing mid-gap is 31% off. That passed our mark. It gave no value for 2 more. The tests of the method as it's run here weren't blind: the calculation, and our rules for which values count, were refined after results on those cases had been seen, though nothing was fitted to them. Formation energies were checked only for 8 interstitial 3d metals in Si, and were 0.43 eV (16%) from measured ones on average, and mostly too low.", "formation_energies": "They are VASP's, all raised by 0.03 eV, which is our DFT code's difference from it on single points at a charge of −2, each with its own elements. That is because VASP's PAW files here are lighter."}, "values": {"host_band_gap_in_HSE06_eV": 1.42, "stable_charges": [0, -1, -2], "further_charges_may_be_stable": true, "transition_levels": [{"charges": "0/-1", "above_valence_band_eV": 0.17, "below_conduction_band_eV": 1.25}, {"charges": "-1/-2", "above_valence_band_eV": 0.61, "below_conduction_band_eV": 0.81}], "formation_energy_with_fermi_level_at_valence_band_top_eV": {"0": 2.1, "-1": 2.27, "-2": 2.88}, "formation_energy_with_fermi_level_in_mid_gap_eV": 1.46, "growth_for_these_energies": {"favours_the_defect": "most", "chemical_potentials_from_elements_at_0_K_eV": {"Li": -1.01, "Al": -0.48}, "in_equilibrium_with": ["the phases into which the crystal would decompose, in its place", "elemental Sb", "solid AlSb from the Materials Project", "solid Li₃AlSb₂ from our own calculations"]}, "unpaired_electrons": {"0": 0, "-1": 1, "-2": 0}}, "bader_charges": {"method": "Bader's partition of r²SCAN+rVV10's density in our DFT code, on VASP's structures and spins, in units of e. They are usually much smaller than formal charges.", "by_the_cell's_charge": {"0": {"guest": 0.86, "atom_that_it_replaces": 1.91, "nearest_neighbours": [{"element": "Sb", "count": 3, "mean_charge": -1.56, "in_the_perfect_crystal": -1.87}, {"element": "As", "count": 1, "mean_charge": -2.03, "in_the_perfect_crystal": -2.03}]}, "−1": {"guest": 0.85, "atom_that_it_replaces": 1.91, "nearest_neighbours": [{"element": "Sb", "count": 3, "mean_charge": -1.7, "in_the_perfect_crystal": -1.87}, {"element": "As", "count": 1, "mean_charge": -2.05, "in_the_perfect_crystal": -2.03}]}, "−2": {"guest": 0.84, "atom_that_it_replaces": 1.91, "nearest_neighbours": [{"element": "Sb", "count": 3, "mean_charge": -1.83, "in_the_perfect_crystal": -1.87}, {"element": "As", "count": 1, "mean_charge": -2.05, "in_the_perfect_crystal": -2.03}]}}}, "second_code": {"method": "Our DFT code repeated the stable states in r²SCAN+rVV10 as single points on VASP's structures and spins, with its own PAW files and its own energies of the elements. It then searched each for a lower electronic state, with the spin free and the atoms held. The structures, the band edges, any change in a larger supercell and any hydrogen-like estimate are taken from the first calculation, so those aren't checked.", "levels_above_valence_band": {"(0/−1)": {"VASP_eV": 0.17, "dft_eV": 0.17, "difference_as_percent_of_the_gap": -0.5}, "(−1/−2)": {"VASP_eV": 0.61, "dft_eV": 0.61, "difference_as_percent_of_the_gap": -0.4}}, "formation_energy_from_the_elements_in_mid_gap": {"VASP_eV": 0.9, "dft_eV": 0.93, "difference_as_percent": 3.8}, "search_by_charge": {"0": "It found no state more than 0.05 eV lower.", "−1": "It found no state more than 0.05 eV lower.", "−2": "It found no state more than 0.05 eV lower."}}, "g0w0": {"method": "Our DFT code ran G₀W₀ from r²SCAN, without spin–orbit coupling, on the host's own cell, with a k-mesh of 4×4×4, and on the defect's closed shells, with the supercell's 48 sites and one k-point. A closed shell's quasiparticle gives the level with the atoms held, and our own code corrects that for the cell's size, taking its charge as a point. VASP's energy of the relaxation that follows is added where an electron leaves, and subtracted where one arrives. A level that takes several electrons at once is the mean of its steps. These levels weren't converged in the cell's size or checked against measurements, and a d or f level can depend strongly on the functional from which G₀W₀ starts.", "host's_gap_eV": 1.66, "levels": {"(0/−1)": {"r²SCAN+rVV10's_level_as_percent_of_HSE06's_gap": 12, "G₀W₀'s_level_above_its_valence_band_eV": 0.22, "as_percent_of_its_gap": 13, "steps": [{"from_charge": 0, "to_charge": -1, "G₀W₀'s_level_with_the_atoms_held_eV": 0.39, "r²SCAN+rVV10's_relaxation_energy_eV": 0.17}]}, "(−1/−2)": {"r²SCAN+rVV10's_level_as_percent_of_HSE06's_gap": 43, "G₀W₀'s_level_above_its_valence_band_eV": 0.62, "as_percent_of_its_gap": 37, "steps": [{"from_charge": -2, "to_charge": -1, "G₀W₀'s_level_with_the_atoms_held_eV": 0.46, "r²SCAN+rVV10's_relaxation_energy_eV": 0.15}]}}}}, "HSE06": {"method": {"name": "HSE06 supercell at one k-point, with the atoms relaxed from where r²SCAN+rVV10 left them after a search in PBEsol, and also from where the other hybrid did, and corrected for its size", "program": "Our DFT code, after the semilocal runs in VASP 6.6.1, with our own scripts for the search, the relaxations and the size correction", "known_error": "As it's run here, against 18 measured levels of s and p elements on a site (13 in Si or Ge), this method was 0.08 eV off on average, or 9% of the gap (36% at worst), and mostly too high, where guessing mid-gap is 32% off. That passed our mark. The tests of the method as it's run here weren't blind: the calculation, and our rules for which values count, were refined after results on those cases had been seen, though nothing was fitted to them."}, "values": {"host_band_gap_eV": 1.42, "stable_charges": [0, -1, -2], "further_charges_may_be_stable": true, "transition_levels": [{"charges": "0/-1", "above_valence_band_eV": 0.08, "below_conduction_band_eV": 1.35}, {"charges": "-1/-2", "above_valence_band_eV": 0.49, "below_conduction_band_eV": 0.94}], "capture_of_a_carrier": {"charge_before": -1, "captures": "electron", "zero_phonon_line_eV": 0.94, "relaxation_energy_eV": 0.19, "mean_phonon_energy_meV": 32, "huang_rhys_factor": 5.9, "classical_barrier_to_nonradiative_capture_eV": 0.74, "emission_peak_if_radiative_eV": 0.75, "emission_width_at_300_K_eV": 0.25}}}, "DD-RSH-CAM": {"method": {"name": "DD-RSH-CAM supercell at one k-point, with the atoms relaxed from where r²SCAN+rVV10 left them after a search in PBEsol, and also from where the other hybrid did, and from its own state with a further hole, and corrected for its size", "program": "Our DFT code, after the semilocal runs in VASP 6.6.1, with our own scripts for the search, the relaxations and the size correction", "known_error": "As it's run here, against 16 measured levels of s and p elements on a site (13 in Si or Ge), this method was 0.10 eV off on average, or 10% of the gap (42% at worst), and mostly too high, where guessing mid-gap is 31% off. That passed our mark. It gave no value for 2 more. The tests of the method as it's run here weren't blind: the calculation, and our rules for which values count, were refined after results on those cases had been seen, though nothing was fitted to them."}, "values": {"host_band_gap_eV": 1.47, "stable_charges": [0, -1, -2], "further_charges_may_be_stable": true, "transition_levels": [{"charges": "0/-1", "above_valence_band_eV": 0.16, "below_conduction_band_eV": 1.31}, {"charges": "-1/-2", "above_valence_band_eV": 0.54, "below_conduction_band_eV": 0.93}], "capture_of_a_carrier": {"charge_before": -1, "captures": "electron", "zero_phonon_line_eV": 0.93, "relaxation_energy_eV": 0.18, "mean_phonon_energy_meV": 32, "huang_rhys_factor": 5.7, "classical_barrier_to_nonradiative_capture_eV": 0.78, "emission_peak_if_radiative_eV": 0.75, "emission_width_at_300_K_eV": 0.24}}}}, "formation_energy_from_the_elements_in_mid_gap": {"about": "The guest comes from its element at 0 K, and any atom that it replaces returns to its own, so no compound limits their chemical potentials. The Fermi level is in the middle of HSE06's gap, and each method has its own lowest charge there. The elements have r²SCAN's structures and magnetic orders in each method, but for weak moments and moves worth under 0.05 eV, and any change that r²SCAN found in a larger supercell is added in each, unless the notes on HSE06 say otherwise. Unless it's noted otherwise, the r²SCAN and rev-vdW-DF2 values are VASP's, shifted by our DFT code's difference from it on single points in r²SCAN. The HSE06 value comes from the same code and supercells as its levels, with no dispersion forces. The rev-vdW-DF2 value comes from single points in VASP on r²SCAN's structures and spins, at each charge within 0.5 eV of the lowest in r²SCAN. HSE06's and rev-vdW-DF2's formation energies haven't been checked against measurements.", "r²SCAN+rVV10": {"program": "VASP, shifted towards our DFT code", "charge": -2, "energy_eV": 0.93}, "HSE06": {"program": "our DFT code", "charge": -2, "energy_eV": 0.93, "by_charge_with_fermi_level_at_valence_band_top_eV": {"0": 1.79, "−1": 1.87, "−2": 2.36}}, "rev-vdW-DF2": {"program": "VASP, shifted towards our DFT code", "charge": -2, "energy_eV": 0.79}, "agreement": {"on_the_sign": "they agree", "spread_eV": 0.14, "spread_as_percent_of_the_mean_size": 16}}, "explaining_quantities": {"about": "These are for the first supercell, and the charges that came out stable, except those whose energy is only an estimate. Each functional relaxes from the last one's structure, and stops once it's predicted to gain under 8 meV more (16 in r²SCAN, after its first step), so distances may be a few hundredths of an Å off its own minimum, or still the last one's. One k-point can split bonds that should be equal, by as much as 6% for a soft centre in a narrow gap, and so a splitting of that size doesn't show a real distortion. A guest's move off its site may be false too. Orbitals are Kohn–Sham ones at the supercell's one k-point, which misses the band edges, and count from that functional's own valence-band top with no correction for the cell's charge, so they aren't transition levels. The nearest atoms needn't all be bonded.", "host_band_edges_on_r²SCAN+rVV10's_structure_with_the_mean_potentials_aligned": {"r²SCAN+rVV10": {"valence_band_top_eV": 0.0, "conduction_band_bottom_eV": 1.13}, "HSE06": {"valence_band_top_eV": -0.26, "conduction_band_bottom_eV": 1.17}}, "host_static_permittivity_in_r²SCAN_principal_values": [11.3, 11.3, 11.3], "r²SCAN+rVV10": {"moments_and_shares": "within VASP's atomic spheres", "nearest_atoms_of_the_replaced_atom_Å": {"As": [2.51], "Sb": [2.65, 2.65, 2.65]}, "by_charge": {"0": {"no_atom_moved_in_this_functional": true, "nearest_atoms_Å": {"As": [2.41], "Sb": [2.65, 2.65, 2.93]}, "guest_off_its_site_Å": 0.55, "largest_move_of_a_host_atom_Å": 0.31, "the_cell's_moment_μB": 0, "highest_filled_orbital": {"eV": -0.36, "percent_on_the_guest": 2}, "lowest_empty_orbital": {"eV": -0.06, "percent_on_the_guest": 3}}, "-1": {"no_atom_moved_in_this_functional": true, "nearest_atoms_Å": {"As": [2.42], "Sb": [2.64, 2.64, 2.76]}, "guest_off_its_site_Å": 0.24, "largest_move_of_a_host_atom_Å": 0.14, "the_cell's_moment_μB": 1, "moment_on_the_guest_μB": 0.01, "highest_filled_orbital": {"eV": -0.21, "percent_on_the_guest": 3}, "lowest_empty_orbital": {"eV": 0.11, "percent_on_the_guest": 3}}, "-2": {"no_atom_moved_in_this_functional": true, "nearest_atoms_Å": {"As": [2.46], "Sb": [2.61, 2.61, 2.62]}, "guest_off_its_site_Å": 0.15, "largest_move_of_a_host_atom_Å": 0.14, "the_cell's_moment_μB": 0, "highest_filled_orbital": {"eV": -0.05, "percent_on_the_guest": 4}, "lowest_empty_orbital": {"eV": 1.74, "percent_on_the_guest": 0}}}}, "HSE06": {"moments_and_shares": "Hirshfeld's and Voronoi's, in our DFT code", "nearest_atoms_of_the_replaced_atom_Å": {"As": [2.51], "Sb": [2.65, 2.65, 2.65]}, "by_charge": {"0": {"nearest_atoms_Å": {"As": [2.42], "Sb": [2.68, 2.71, 2.91]}, "guest_off_its_site_Å": 0.51, "largest_move_of_a_host_atom_Å": 0.29, "the_cell's_moment_μB": 0, "highest_filled_orbital": {"eV": -0.4, "percent_on_the_guest": 4}, "lowest_empty_orbital": {"eV": 0.26, "percent_on_the_guest": 7}}, "-1": {"nearest_atoms_Å": {"As": [2.43], "Sb": [2.64, 2.65, 2.79]}, "guest_off_its_site_Å": 0.23, "largest_move_of_a_host_atom_Å": 0.14, "the_cell's_moment_μB": 1, "moment_on_the_guest_μB": 0.04, "highest_filled_orbital": {"eV": -0.2, "percent_on_the_guest": 7}, "lowest_empty_orbital": {"eV": 0.42, "percent_on_the_guest": 8}}, "-2": {"nearest_atoms_Å": {"As": [2.47], "Sb": [2.63, 2.63, 2.63]}, "guest_off_its_site_Å": 0.14, "largest_move_of_a_host_atom_Å": 0.11, "the_cell's_moment_μB": 0, "highest_filled_orbital": {"eV": -0.07, "percent_on_the_guest": 8}, "lowest_empty_orbital": {"eV": 2.07, "percent_on_the_guest": 1}}}}, "DD-RSH-CAM": {"moments_and_shares": "Hirshfeld's and Voronoi's, in our DFT code", "nearest_atoms_of_the_replaced_atom_Å": {"As": [2.51], "Sb": [2.65, 2.65, 2.65]}, "by_charge": {"0": {"nearest_atoms_Å": {"As": [2.39], "Sb": [2.7, 2.77, 2.81]}, "guest_off_its_site_Å": 0.28, "largest_move_of_a_host_atom_Å": 0.16, "the_cell's_moment_μB": 2, "moment_on_the_guest_μB": 0.07, "highest_filled_orbital": {"eV": -0.42, "percent_on_the_guest": 4}, "lowest_empty_orbital": {"eV": 0.32, "percent_on_the_guest": 8}}, "-1": {"nearest_atoms_Å": {"As": [2.43], "Sb": [2.63, 2.65, 2.78]}, "guest_off_its_site_Å": 0.23, "largest_move_of_a_host_atom_Å": 0.14, "the_cell's_moment_μB": 1, "moment_on_the_guest_μB": 0.04, "highest_filled_orbital": {"eV": -0.21, "percent_on_the_guest": 7}, "lowest_empty_orbital": {"eV": 0.51, "percent_on_the_guest": 8}}, "-2": {"nearest_atoms_Å": {"As": [2.47], "Sb": [2.62, 2.62, 2.62]}, "guest_off_its_site_Å": 0.14, "largest_move_of_a_host_atom_Å": 0.12, "the_cell's_moment_μB": 0, "highest_filled_orbital": {"eV": -0.07, "percent_on_the_guest": 8}, "lowest_empty_orbital": {"eV": 2.12, "percent_on_the_guest": 1}}}}}, "structure": {"host": {"relaxed_in": "r²SCAN+rVV10", "relaxed_by": "our DFT code", "cell": {"a": 6.035}, "sites": [["Al", "4e", 0.2401, 0.2401, 0.2401], ["Sb", "3c", 0, 0.5, 0.5], ["As", "1a", 0, 0, 0]], "starting_structure": "an ordered model of a disordered alloy, made by putting other elements into a structure from the Materials Project or the Crystallography Open Database and relaxing it with the learned potential PET-OMat"}, "defect_in_r²SCAN+rVV10": {"supercell_vectors_Å": [[-6.035, -6.035, 6.035], [-6.035, 6.035, 6.035], [-6.035, 0.0, -12.07]], "the_16_nearest_atoms_from_the_guest_by_charge_Å": {"0": [["As", -1.18, -1.75, -1.16], ["Sb", 2.09, 1.26, -1.02], ["Sb", -1.04, 1.27, 2.08], ["Sb", 1.81, -1.39, 1.83], ["Al", -2.59, -0.32, -2.56], ["Al", 0.38, 2.83, -2.43], ["Al", -2.48, 2.82, 0.41], ["Al", 0.25, -3.14, -2.56], ["Al", -2.58, -3.13, 0.3], ["Sb", -1.1, 1.32, -4.04], ["Al", 3.55, -0.25, -2.58], ["Al", -2.61, -0.21, 3.56], ["Sb", -4.09, 1.33, -1.1], ["Al", 0.29, -2.97, 3.41], ["Al", 3.4, -2.98, 0.33], ["As", -1.09, 4.32, -1.05]], "-1": [["As", -1.36, -1.46, -1.38], ["Sb", -1.17, 1.58, 1.76], ["Sb", 1.76, 1.57, -1.18], ["Sb", 1.73, -1.27, 1.73], ["Al", -2.74, 0.0, -2.76], ["Al", -2.75, -2.83, 0.09], ["Al", 0.1, -2.84, -2.77], ["Al", -2.66, 3.15, 0.22], ["Al", 0.23, 3.16, -2.67], ["Al", 0.13, -2.75, 3.26], ["Al", 3.26, -2.76, 0.15], ["Al", -2.74, 0.14, 3.29], ["Al", 3.31, 0.12, -2.73], ["Al", 3.31, 3.22, 0.13], ["Al", 0.14, 3.22, 3.32], ["Al", 3.33, 0.08, 3.33]], "-2": [["As", -1.42, -1.42, -1.42], ["Sb", -1.23, 1.65, 1.61], ["Sb", 1.61, -1.26, 1.63], ["Sb", 1.6, 1.65, -1.25], ["Al", -2.8, 0.04, -2.81], ["Al", 0.04, -2.81, -2.81], ["Al", -2.81, -2.81, 0.03], ["Al", 3.18, -2.75, 0.15], ["Al", 3.18, 0.19, -2.75], ["Al", -2.77, 0.2, 3.17], ["Al", 0.13, -2.76, 3.19], ["Al", -2.76, 3.23, 0.17], ["Al", 0.17, 3.23, -2.77], ["Al", 3.21, 0.05, 3.23], ["Al", 3.22, 3.26, 0.02], ["Al", 0.02, 3.26, 3.24]]}}}, "notes": {"on all the methods": ["Charges from 0 to −2 were calculated, in a supercell of 48 atoms whose images lie 10.5 Å apart. There, at one mean-value k-point, away from Γ, VASP relaxed 26 defect structures with PBEsol, and then, with r²SCAN+rVV10, the best at each charge that the defect held. A relaxation stops, often at its first step in the second functional, once it is predicted to gain under 4 meV more in the first or 8 meV in the second (16 after its first step), and that gain is counted. One that runs out of steps may have up to 50 meV left. The size correction (after Kumagai and Oba) uses a static permittivity of 11.3. Of the structures in PBEsol, 12 began from random distortions, at charges of 0, −1 and −2. Where PBEsol left other forms near the best there, the lowest few were relaxed in r²SCAN+rVV10 too. Last, two in PBEsol began from the best structure of a nearby charge. That stage found no clearly lower state that is counted.", "With r²SCAN+rVV10, VASP also ran the states that are stable or nearly so in a larger supercell, of 96 atoms whose images lie 14.8 Å apart, but at a charge of 0, a carrier that was held in the first cell didn't stay localised there by our test, which can be too strict. So they all keep the first cell's energies, of which that state's is less sure than usual.", "No run was made at a positive charge, since the search stops where PBEsol shows no level of the defect's own for more holes, so such a state isn't ruled out.", "Only the nearest neighbours are listed, so longer bonds may be left out.", "Every value leaves out spin–orbit coupling, which in r²SCAN+rVV10 narrows the host's gap by 0.18 eV (16%).", "The host was relaxed with its symmetry kept. On a coarser k-mesh that both codes took, VASP's gap with the supercell's PAW files differs from our DFT code's in HSE06 by +0.018 eV (+1.3%), and in DD-RSH-CAM by +0.088 eV (+6.0%). The conduction-band bottom is set by our DFT code's gap, so depths below it from VASP's cells would change by as much against VASP's own.", "DD-RSH-CAM's share of exact exchange comes from the electronic permittivity in r²SCAN, and wasn't made self-consistent. Fitted to the screening in the random-phase approximation on r²SCAN's bands, its inverse range is 1.16 Å⁻¹.", "The search can still miss a lower structure. In 91 settled defects of a random sample, twelve further random starting structures at each charge that they held lowered the least energy at some Fermi level by over 0.1 eV in 11, in r²SCAN's first supercell. The median of those falls was 0.4 eV (17% of the gap), and the largest 1.9 eV. Counting unstable charges too, 27 of 424 states fell by over 0.1 eV. This record's values include no such further random structures.", "These energies are the first supercell's alone, at one k-point. ", "To scale any error here, 0.1 eV is 7% of this crystal's gap in HSE06. The tests and other runs of ours that the methods' notes cite mostly used earlier builds of the programs."], "on r²SCAN+rVV10": ["Aligned by the mean electrostatic potential, HSE06's valence-band top lies 0.26 eV below r²SCAN+rVV10's, and its conduction-band bottom 0.04 eV above r²SCAN+rVV10's, whose gap is 1.13 eV with the supercell's settings. Unless it is said below, a deep level stays put while those edges move, so its depth changes by that edge's shift.", "At a charge of −2, it has 1 As at 2.46 Å and 3 Sb at 2.61 Å, where Al had 1 As at 2.51 Å and 3 Sb at 2.65 Å. At a charge of −1, with one unpaired electron and 39% of the atoms' spin on one Sb, it has 1 As at 2.42 Å and 3 Sb at 2.64 to 2.76 Å, where Al had 1 As at 2.51 Å and 3 Sb at 2.65 Å. At a charge of 0, it has 1 As at 2.41 Å and 3 Sb at 2.65 to 2.93 Å, where Al had 1 As at 2.51 Å and 3 Sb at 2.65 Å, and lies 0.5 Å off the site.", "These energies put the crystal 26 meV per atom above its competing phases of other formulas, which is within the functional's error, so it is taken as level with them, which narrows the chemical potentials' range or fixes them.", "At a charge of −1 the defect can capture an electron from the conduction-band bottom, which frees 0.81 eV. The atoms then move, by 2.5 amu^½ Å in mass-weighted distance, and give 0.15 eV to phonons, so the emission peaks at 0.66 eV. Of that relaxation, 0.03 eV is the correction for the cell's size, mostly for the ions' polarisation beyond it. The motion and its forces are only those within the cell. By the forces that set off that motion, the phonons' mean energy is 33 meV, and so the Huang–Rhys factor is 4.7. That makes the band 0.17 eV wide at half its height in the cold, and 0.22 eV at 300 K. The two states' parabolas cross 0.71 eV up, which is the classical barrier to capture without light. Any error in HSE06's gap passes into these energies. Stiff modes rule the phonons' mean energy, so the Huang–Rhys factor is a lower bound. In our tests of an earlier version of this method in GaN, emission peaks were 0.15 to 0.9 eV too low, or 4 to 26% of its gap. This capture's relaxation rests on one k-point in the first supercell, and has no usable check on more. ", "The chemical potentials rest on energies at 0 K in r²SCAN+rVV10, by our DFT code, of the elements, the host and any competing phases, each relaxed within its symmetry and searched for lower magnetic states in small cells. Those phases were picked from lists of known and predicted crystals by earlier calculations and learned potentials' estimates, so one may have been missed. Unmeasured cells that seem to be only the host with a little of the guest weren't counted.", "The potentials depend on a compound of which our lists have no measured structure. If it isn't really so stable, the defect would usually cost less.", "This Li has no valence electron left to give once the defect's charge is −2, so at 0 the further holes are on the host's atoms."], "on HSE06": ["Our DFT code then relaxed the perfect cell and five of the defect's structures in HSE06, on the same lattice but without dispersion forces. The perfect cell's atoms moved by up to 0.01 Å, which gained 0.00 eV, and the defect's structures were given the same moves beforehand. The valence-band top and the gap of 1.42 eV are HSE06's by our DFT code for the crystal's own cell, whose atoms were relaxed likewise, but on a k-mesh and with its symmetry kept. That hardly changed the gap.", "At each structure's end our DFT code searched for a lower electronic state, with the net spin free. The atoms were held in that search, so it can miss a state that is lower only once they have moved. At a charge of 0 the state that counts is that search's, with opposed moments and no net spin, and lies 0.05 eV below the state with no net spin from which the search began, which is part of its gain on relaxing.", "At a charge of 0 the defect was also relaxed from the structure and spin that it first had in DD-RSH-CAM, which gave no clearly lower state that it holds tightly.", "As the Fermi level rises through the gap, the defect's charge goes from 0 to −1, then −2. (0/−1) lies 0.08 eV above the valence-band top and 1.35 eV below the conduction-band bottom. (−1/−2) lies 0.49 eV above the valence-band top and 0.94 eV below the conduction-band bottom. No positive state was found to be stable in the gap.", "Counting from the valence-band top, the study from r²SCAN+rVV10's energies, in the same gap, has (0/−1) at 0.17 eV; (−1/−2) at 0.61 eV.", "At a charge of −2, it has 1 As at 2.47 Å and 3 Sb at 2.63 Å, where Al had 1 As at 2.52 Å and 3 Sb at 2.65 Å. At a charge of −1, with one unpaired electron and 40% of the atoms' spin on one Sb, it has 1 As at 2.43 Å and 3 Sb at 2.64 to 2.79 Å, where Al had 1 As at 2.52 Å and 3 Sb at 2.65 Å. At a charge of 0, it has 1 As at 2.42 Å and 3 Sb at 2.68 to 2.91 Å, where Al had 1 As at 2.52 Å and 3 Sb at 2.65 Å, and lies 0.5 Å off the site.", "The defect's own relaxation in HSE06 gained 0.06 eV at 0, 0.01 eV at −1 and 0.01 eV at −2.", "At a charge of −1 the defect can capture an electron from the conduction-band bottom, which frees 0.94 eV. The atoms then move, by 2.6 amu^½ Å in mass-weighted distance, and give 0.19 eV to phonons, so the emission peaks at 0.75 eV. Of that relaxation, 0.03 eV is the correction for the cell's size, mostly for the ions' polarisation beyond it. The motion and its forces are only those within the cell. By the forces that set off that motion, the phonons' mean energy is 32 meV, and so the Huang–Rhys factor is 5.9. That makes the band 0.18 eV wide at half its height in the cold, and 0.25 eV at 300 K. The two states' parabolas cross 0.74 eV up, which is the classical barrier to capture without light. Any error in HSE06's gap passes into these energies. Stiff modes rule the phonons' mean energy, so the Huang–Rhys factor is a lower bound. This hybrid's light, as it's calculated here, wasn't checked against measurement. This capture's relaxation rests on one k-point in the first supercell, and has no usable check on more. ", "The search can miss holes that are trapped on separate anions, and the hybrid was given a further start for them only where its notes say so, on one choice of atoms. So a state with several holes may lie lower than any here, by some tenths of an eV or more, which would move or add levels on the valence band's side.", "This Li has no valence electron left to give once the defect's charge is −2, so at 0 the further holes are on the host's atoms."], "on DD-RSH-CAM": ["Our DFT code then relaxed the perfect cell and six of the defect's structures in DD-RSH-CAM, on the same lattice but without dispersion forces. The perfect cell's atoms hardly moved. The valence-band top and the gap of 1.47 eV are DD-RSH-CAM's by our DFT code for the crystal's own cell, whose atoms were relaxed likewise, but on a k-mesh and with its symmetry kept. That hardly changed the gap. DD-RSH-CAM's share of exact exchange falls from 100% at short range to 10% at long range, which is the inverse of the crystal's electronic permittivity, and is half way between at 0.4 Å.", "At each structure's end our DFT code searched for a lower electronic state, with the net spin free. The atoms were held in that search, so it can miss a state that is lower only once they have moved. For the states that count it found none more than 0.03 eV lower.", "At a charge of 0 the defect was also relaxed from the structure and spin that it first had in HSE06, which gave no clearly lower state that it holds tightly. At a charge of 0 the defect was also relaxed from this hybrid's state at a charge of −1, with a further hole put on another Sb nearby, which gave the state that counts, whose gain on relaxing is from there.", "As the Fermi level rises through the gap, the defect's charge goes from 0 to −1, then −2. (0/−1) lies 0.16 eV above the valence-band top and 1.31 eV below the conduction-band bottom. (−1/−2) lies 0.54 eV above the valence-band top and 0.93 eV below the conduction-band bottom. No positive state was found to be stable in the gap.", "Counting from the valence-band top, the study from r²SCAN+rVV10's energies, in HSE06's gap of 1.4 eV, has (0/−1) at 0.17 eV; (−1/−2) at 0.61 eV. That puts (0/−1) 1.25 eV and (−1/−2) 0.81 eV below HSE06's conduction-band bottom.", "At a charge of −2, it has 1 As at 2.47 Å and 3 Sb at 2.62 Å, where Al had 1 As at 2.51 Å and 3 Sb at 2.65 Å. At a charge of −1, with one unpaired electron and 38% of the atoms' spin on one Sb, it has 1 As at 2.43 Å and 3 Sb at 2.63 to 2.78 Å, where Al had 1 As at 2.51 Å and 3 Sb at 2.65 Å. At a charge of 0, with two unpaired electrons and 57% of the atoms' spin on three Sb, it has 1 As at 2.39 Å and 3 Sb at 2.70 to 2.81 Å, where Al had 1 As at 2.51 Å and 3 Sb at 2.65 Å, and lies 0.3 Å off the site.", "The defect's own relaxation in DD-RSH-CAM gained 0.56 eV at 0, 0.01 eV at −1 and 0.00 eV at −2.", "At a charge of −1 the defect can capture an electron from the conduction-band bottom, which frees 0.93 eV. The atoms then move, by 2.6 amu^½ Å in mass-weighted distance, and give 0.18 eV to phonons, so the emission peaks at 0.75 eV. Of that relaxation, 0.03 eV is the correction for the cell's size, mostly for the ions' polarisation beyond it. The motion and its forces are only those within the cell. By the forces that set off that motion, the phonons' mean energy is 32 meV, and so the Huang–Rhys factor is 5.7. That makes the band 0.18 eV wide at half its height in the cold, and 0.24 eV at 300 K. The two states' parabolas cross 0.78 eV up, which is the classical barrier to capture without light. Any error in DD-RSH-CAM's gap passes into these energies. Stiff modes rule the phonons' mean energy, so the Huang–Rhys factor is a lower bound. This hybrid's light, as it's calculated here, wasn't checked against measurement. This capture's relaxation rests on one k-point in the first supercell, and has no usable check on more. ", "The search can miss holes that are trapped on separate anions, and the hybrid was given a further start for them only where its notes say so, on one choice of atoms. So a state with several holes may lie lower than any here, by some tenths of an eV or more, which would move or add levels on the valence band's side.", "A further hole began with its spin parallel to the others. "]}, "run_times": ["HSE06 single point, with a search for lower states, in our DFT code, 2 runs (48 atoms): 94 to 200 s each on 8 vCPUs (Intel Xeon).", "HSE06 relaxation, with a search for lower states, in our DFT code, 6 runs (48 atoms): 142 to 955 s each on 8 vCPUs (AMD EPYC, Intel Xeon).", "HSE06 band edges of the host in our DFT code (8 atoms): 7 s on 16 vCPUs (AMD EPYC).", "HSE06 relaxation of the host's own cell in our DFT code (8 atoms): 12 s on 8 vCPUs (Intel Xeon).", "HSE06 band edges of the host in our DFT code (8 atoms): 7 s on 8 vCPUs (AMD EPYC).", "DD-RSH-CAM single point, with a search for lower states, in our DFT code, 2 runs (48 atoms): 66 to 338 s each on 8 vCPUs (AMD EPYC, Intel Xeon).", "DD-RSH-CAM relaxation, with a search for lower states, in our DFT code, 7 runs (48 atoms): 130 to 1,078 s each on 8 vCPUs (AMD EPYC, Intel Xeon).", "DD-RSH-CAM band edges of the host in our DFT code (8 atoms): 8 s on 16 vCPUs (AMD EPYC).", "DD-RSH-CAM relaxation of the host's own cell in our DFT code (8 atoms): 22 s on 8 vCPUs (Intel Xeon).", "DD-RSH-CAM band edges of the host in our DFT code (8 atoms): 44 s on 8 vCPUs (Intel Xeon).", "HSE06 single point of a reference in our DFT code, 2 runs (1 atoms): 7 to 11 s each on 8 vCPUs (AMD EPYC).", "r²SCAN+rVV10 single point, with a search for lower states, in our DFT code, 4 runs (48 atoms): 42 to 70 s each on 8 vCPUs (AMD EPYC, Intel Xeon).", "r²SCAN+rVV10 single point of a reference in our DFT code, 2 runs (1 atoms): 3 to 4 s each on 8 vCPUs (AMD EPYC).", "G₀W₀ of the host in our DFT code (8 atoms): 25 s on 16 vCPUs (Intel Xeon).", "G₀W₀ of a doped supercell in our DFT code, 2 runs (48 atoms): 44 to 63 s each on 16 vCPUs (AMD EPYC)."]}